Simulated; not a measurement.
{"material": "amorphous Ca₀.₇Hf₀.₃O₁.₃ on GaN", "family": "amorphous insulators on GaN and silicon carbide", "design": {"channel": "GaN", "host": "Ca", "guest": "Hf", "share": 0.3, "nitrogen": 0}, "what": "one periodic stack of amorphous Ca₀.₇Hf₀.₃O₁.₃ and GaN(0001), with two interfaces", "formula": "Ca35Ga120Hf15H18N120O74", "method": "Quenched from the melt with the learned potential PET-MAD, and partly relaxed in r²SCAN with the channel's inner planes held. The barriers use this stack's line-up, HSE06 edges for the channel, and dielectric-dependent PBE0 edges for the vibrating glass. The channel is two mirrored halves, whose backs are capped with hydrogen and face each other across a gap.", "check_against_measurements": {"summary": "Barriers for holes were compared with 18 photoemission values from three groups, mostly of simple oxides on GaN. A change of insulator within one group's values was 0.63 eV off, against 1.03 eV for predicting no change, but among the metal oxides alone it was hardly better than predicting no change. Barriers for electrons failed the same check (1.6 eV off, no better than no change), and oxynitrides, the interface's own dipole and the other properties are unchecked.", "properties": {"barrier for holes": {"bar": "missed, with an error in a change of 0.63 eV, where 0.5 was allowed and predicting no change gives 1.03", "least_change_taken_as_resolved": "0.65 eV"}}, "failed": {"barrier for electrons": "an error in a change of 1.63 eV, against a bar of 0.50 and 1.60 for predicting no change"}}, "known_limit": "Against 12 measured cases on GaN and SiC, ten of this method's conduction edges were within about 0.8 eV, as often high as low. MgO's was about 3 eV too low, and that of an oxide of Al and Ti 1.5 eV too high. So a change in the barrier for electrons between insulators was no better than predicting none.", "caveats": ["By our own rule, a cell is partly crystallised if its cations' strongest Bragg peak is over half a perfect crystal's. Glassy ones have 0.15 to 0.4 of it, and some lie between.", "The hybrid's gaps of these glasses can miss those of real films by about 2 eV either way. Silica's is 9.9 eV against a measured 8.9 (Afanas'ev and Stesmans, 2000), and MgO's barriers on GaN are 2.3 eV for holes and 0.1 for electrons, against a measured 1.2 and 2.8 (Supardan and colleagues, 2019)."], "quench_ps": 13.8, "partly_crystallised": false, "strongest_bragg_peak_of_the_cations": 0.193, "barriers_ev": {"electrons": 1.202, "holes": 1.186}, "r2scan_gap_at_one_k_point_ev": 2.167, "largest_force_left_ev_angstrom": 0.095, "structure_from_learned_potential": {"lattice_angstrom": [[9.567, 5.524, 0.0], [-9.567, 5.524, 0.0], [0.0, 0.0, 50.923]], "sites_fractional": [["Ga", 0.9998, 0.5, 0.5545], ["Ga", 0.1651, 0.8325, 0.5437], ["Ga", 0.0141, 0.0033, 0.5518], ["Ga", 0.1615, 0.3312, 0.5525], ["Ga", 0.3388, 0.6766, 0.5551], ["Ga", 0.3404, 0.1758, 0.5516], ["Ga", 0.4996, 0.4985, 0.5429], ["Ga", 0.6677, 0.8307, 0.5525], ["Ga", 0.5014, 0.0039, 0.5529], ["Ga", 0.6763, 0.3328, 0.5515], ["Ga", 0.8276, 0.6605, 0.5507], ["Ga", 0.8277, 0.1503, 0.5507], ["N", 0.168, 0.6647, 0.5393], ["N", 0.3332, 0.0031, 0.5389], ["N", 0.174, 0.173, 0.5381], ["N", 0.3322, 0.504, 0.54], ["N", 0.5025, 0.8375, 0.5397], ["N", 0.5098, 0.3359, 0.5371], ["N", 0.6656, 0.6663, 0.5368], ["N", 0.8398, 0.9901, 0.5381], ["N", 0.6658, 0.1629, 0.538], ["N", 0.8382, 0.5003, 0.5385], ["N", 0.9963, 0.8282, 0.5377], ["N", 0.9942, 0.3304, 0.5396], ["Ga", 0.1663, 0.6635, 0.5], ["Ga", 0.3358, 0.0024, 0.4996], ["Ga", 0.1673, 0.1676, 0.5002], ["Ga", 0.3305, 0.5005, 0.5001], ["Ga", 0.5005, 0.834, 0.5012], ["Ga", 0.5017, 0.3319, 0.4989], ["Ga", 0.6685, 0.669, 0.4988], ["Ga", 0.8341, 0.9986, 0.5003], ["Ga", 0.6667, 0.166, 0.5002], ["Ga", 0.8343, 0.4996, 0.5004], ["Ga", 0.9976, 0.8331, 0.4992], ["Ga", 0.9983, 0.3328, 0.5011], ["N", 0.0, 0.5, 0.4874], ["N", 0.1667, 0.8333, 0.4874], ["N", 0.0, 0.0, 0.4874], ["N", 0.1667, 0.3333, 0.4874], ["N", 0.3333, 0.6667, 0.4874], ["N", 0.3333, 0.1667, 0.4874], ["N", 0.5, 0.5, 0.4874], ["N", 0.6667, 0.8333, 0.4874], ["N", 0.5, 0.0, 0.4874], ["N", 0.6667, 0.3333, 0.4874], ["N", 0.8333, 0.6667, 0.4874], ["N", 0.8333, 0.1667, 0.4874], ["Ga", 0.0, 0.5, 0.449], ["Ga", 0.1667, 0.8333, 0.449], ["Ga", 0.0, 0.0, 0.449], ["Ga", 0.1667, 0.3333, 0.449], ["Ga", 0.3333, 0.6667, 0.449], ["Ga", 0.3333, 0.1667, 0.449], ["Ga", 0.5, 0.5, 0.449], ["Ga", 0.6667, 0.8333, 0.449], ["Ga", 0.5, 0.0, 0.449], ["Ga", 0.6667, 0.3333, 0.449], ["Ga", 0.8333, 0.6667, 0.449], ["Ga", 0.8333, 0.1667, 0.449], ["N", 0.1667, 0.6667, 0.4364], ["N", 0.3333, 1.0, 0.4364], ["N", 0.1667, 0.1667, 0.4364], ["N", 0.3333, 0.5, 0.4364], ["N", 0.5, 0.8333, 0.4364], ["N", 0.5, 0.3333, 0.4364], ["N", 0.6667, 0.6667, 0.4364], ["N", 0.8333, 1.0, 0.4364], ["N", 0.6667, 0.1667, 0.4364], ["N", 0.8333, 0.5, 0.4364], ["N", 0.0, 0.8333, 0.4364], ["N", 1.0, 0.3333, 0.4364], ["Ga", 0.1667, 0.6667, 0.398], ["Ga", 0.3333, 1.0, 0.398], ["Ga", 0.1667, 0.1667, 0.398], ["Ga", 0.3333, 0.5, 0.398], ["Ga", 0.5, 0.8333, 0.398], ["Ga", 0.5, 0.3333, 0.398], ["Ga", 0.6667, 0.6667, 0.398], ["Ga", 0.8333, 1.0, 0.398], ["Ga", 0.6667, 0.1667, 0.398], ["Ga", 0.8333, 0.5, 0.398], ["Ga", 0.0, 0.8333, 0.398], ["Ga", 1.0, 0.3333, 0.398], ["N", 0.0, 0.5, 0.3854], ["N", 0.1667, 0.8333, 0.3854], ["N", 0.0, 0.0, 0.3854], ["N", 0.1667, 0.3333, 0.3854], ["N", 0.3333, 0.6667, 0.3854], ["N", 0.3333, 0.1667, 0.3854], ["N", 0.5, 0.5, 0.3854], ["N", 0.6667, 0.8333, 0.3854], ["N", 0.5, 0.0, 0.3854], ["N", 0.6667, 0.3333, 0.3854], ["N", 0.8333, 0.6667, 0.3854], ["N", 0.8333, 0.1667, 0.3854], ["Ga", 0.0, 0.5, 0.347], ["Ga", 0.1667, 0.8333, 0.347], ["Ga", 0.0, 0.0, 0.347], ["Ga", 0.1667, 0.3333, 0.347], ["Ga", 0.3333, 0.6667, 0.347], ["Ga", 0.3333, 0.1667, 0.347], ["Ga", 0.5, 0.5, 0.347], ["Ga", 0.6667, 0.8333, 0.347], ["Ga", 0.5, 0.0, 0.347], ["Ga", 0.6667, 0.3333, 0.347], ["Ga", 0.8333, 0.6667, 0.347], ["Ga", 0.8333, 0.1667, 0.347], ["N", 0.1667, 0.6667, 0.3344], ["N", 0.3333, 1.0, 0.3344], ["N", 0.1667, 0.1667, 0.3344], ["N", 0.3333, 0.5, 0.3344], ["N", 0.5, 0.8333, 0.3344], ["N", 0.5, 0.3333, 0.3344], ["N", 0.6667, 0.6667, 0.3344], ["N", 0.8333, 1.0, 0.3344], ["N", 0.6667, 0.1667, 0.3344], ["N", 0.8333, 0.5, 0.3344], ["N", 0.0, 0.8333, 0.3344], ["N", 1.0, 0.3333, 0.3344], ["H", 0.3333, 1.0, 0.3144], ["H", 0.1667, 0.1667, 0.3144], ["H", 0.3333, 0.5, 0.3144], ["H", 0.5, 0.8333, 0.3144], ["H", 0.6667, 0.6667, 0.3144], ["H", 0.6667, 0.1667, 0.3144], ["H", 0.8333, 0.5, 0.3144], ["H", 0.0, 0.8333, 0.3144], ["H", 1.0, 0.3333, 0.3144], ["Ga", 0.0019, 0.5015, 0.0003], ["Ga", 0.166, 0.8296, 0.9981], ["Ga", 0.9951, 0.9936, 0.0002], ["Ga", 0.1662, 0.335, 0.0018], ["Ga", 0.3338, 0.6658, 0.9986], ["Ga", 0.3263, 0.1615, 0.9982], ["Ga", 0.5016, 0.4968, 0.001], ["Ga", 0.6646, 0.8359, 0.0014], ["Ga", 0.4963, 0.0059, 0.9982], ["Ga", 0.6749, 0.3364, 0.0], ["Ga", 0.8349, 0.665, 0.0008], ["Ga", 0.8343, 0.1662, 0.0005], ["N", 0.1696, 0.6665, 0.0124], ["N", 0.3285, 0.9987, 0.012], ["N", 0.1632, 0.1646, 0.0124], ["N", 0.3364, 0.5007, 0.0128], ["N", 0.4966, 0.8365, 0.0115], ["N", 0.4996, 0.3281, 0.0112], ["N", 0.6658, 0.6667, 0.0126], ["N", 0.8326, 0.9994, 0.0131], ["N", 0.6666, 0.166, 0.0126], ["N", 0.8363, 0.5018, 0.0137], ["N", 0.0012, 0.8314, 0.0126], ["N", 0.9997, 0.3331, 0.0132], ["Ga", 0.1673, 0.6671, 0.0505], ["Ga", 0.3325, 0.9996, 0.0503], ["Ga", 0.1666, 0.1661, 0.0508], ["Ga", 0.334, 0.5008, 0.0511], ["Ga", 0.4988, 0.834, 0.0503], ["Ga", 0.4997, 0.3317, 0.0504], ["Ga", 0.6669, 0.6667, 0.0511], ["Ga", 0.8338, 0.0004, 0.0512], ["Ga", 0.6663, 0.1661, 0.0507], ["Ga", 0.8339, 0.5002, 0.0514], ["Ga", 0.001, 0.8332, 0.0508], ["Ga", 0.9997, 0.3334, 0.0512], ["N", 0.0, 0.5, 0.0636], ["N", 0.1667, 0.8333, 0.0636], ["N", 0.0, 0.0, 0.0636], ["N", 0.1667, 0.3333, 0.0636], ["N", 0.3333, 0.6667, 0.0636], ["N", 0.3333, 0.1667, 0.0636], ["N", 0.5, 0.5, 0.0636], ["N", 0.6667, 0.8333, 0.0636], ["N", 0.5, 0.0, 0.0636], ["N", 0.6667, 0.3333, 0.0636], ["N", 0.8333, 0.6667, 0.0636], ["N", 0.8333, 0.1667, 0.0636], ["Ga", 0.0, 0.5, 0.102], ["Ga", 0.1667, 0.8333, 0.102], ["Ga", 0.0, 0.0, 0.102], ["Ga", 0.1667, 0.3333, 0.102], ["Ga", 0.3333, 0.6667, 0.102], ["Ga", 0.3333, 0.1667, 0.102], ["Ga", 0.5, 0.5, 0.102], ["Ga", 0.6667, 0.8333, 0.102], ["Ga", 0.5, 0.0, 0.102], ["Ga", 0.6667, 0.3333, 0.102], ["Ga", 0.8333, 0.6667, 0.102], ["Ga", 0.8333, 0.1667, 0.102], ["N", 0.1667, 0.6667, 0.1146], ["N", 0.3333, 1.0, 0.1146], ["N", 0.1667, 0.1667, 0.1146], ["N", 0.3333, 0.5, 0.1146], ["N", 0.5, 0.8333, 0.1146], ["N", 0.5, 0.3333, 0.1146], ["N", 0.6667, 0.6667, 0.1146], ["N", 0.8333, 1.0, 0.1146], ["N", 0.6667, 0.1667, 0.1146], ["N", 0.8333, 0.5, 0.1146], ["N", 0.0, 0.8333, 0.1146], ["N", 1.0, 0.3333, 0.1146], ["Ga", 0.1667, 0.6667, 0.153], ["Ga", 0.3333, 1.0, 0.153], ["Ga", 0.1667, 0.1667, 0.153], ["Ga", 0.3333, 0.5, 0.153], ["Ga", 0.5, 0.8333, 0.153], ["Ga", 0.5, 0.3333, 0.153], ["Ga", 0.6667, 0.6667, 0.153], ["Ga", 0.8333, 1.0, 0.153], ["Ga", 0.6667, 0.1667, 0.153], ["Ga", 0.8333, 0.5, 0.153], ["Ga", 0.0, 0.8333, 0.153], ["Ga", 1.0, 0.3333, 0.153], ["N", 0.0, 0.5, 0.1656], ["N", 0.1667, 0.8333, 0.1656], ["N", 0.0, 0.0, 0.1656], ["N", 0.1667, 0.3333, 0.1656], ["N", 0.3333, 0.6667, 0.1656], ["N", 0.3333, 0.1667, 0.1656], ["N", 0.5, 0.5, 0.1656], ["N", 0.6667, 0.8333, 0.1656], ["N", 0.5, 0.0, 0.1656], ["N", 0.6667, 0.3333, 0.1656], ["N", 0.8333, 0.6667, 0.1656], ["N", 0.8333, 0.1667, 0.1656], ["Ga", 0.0, 0.5, 0.204], ["Ga", 0.1667, 0.8333, 0.204], ["Ga", 0.0, 0.0, 0.204], ["Ga", 0.1667, 0.3333, 0.204], ["Ga", 0.3333, 0.6667, 0.204], ["Ga", 0.3333, 0.1667, 0.204], ["Ga", 0.5, 0.5, 0.204], ["Ga", 0.6667, 0.8333, 0.204], ["Ga", 0.5, 0.0, 0.204], ["Ga", 0.6667, 0.3333, 0.204], ["Ga", 0.8333, 0.6667, 0.204], ["Ga", 0.8333, 0.1667, 0.204], ["N", 0.1667, 0.6667, 0.2166], ["N", 0.3333, 1.0, 0.2166], ["N", 0.1667, 0.1667, 0.2166], ["N", 0.3333, 0.5, 0.2166], ["N", 0.5, 0.8333, 0.2166], ["N", 0.5, 0.3333, 0.2166], ["N", 0.6667, 0.6667, 0.2166], ["N", 0.8333, 1.0, 0.2166], ["N", 0.6667, 0.1667, 0.2166], ["N", 0.8333, 0.5, 0.2166], ["N", 0.0, 0.8333, 0.2166], ["N", 1.0, 0.3333, 0.2166], ["H", 0.3333, 1.0, 0.2366], ["H", 0.1667, 0.1667, 0.2366], ["H", 0.3333, 0.5, 0.2366], ["H", 0.5, 0.8333, 0.2366], ["H", 0.6667, 0.6667, 0.2366], ["H", 0.6667, 0.1667, 0.2366], ["H", 0.8333, 0.5, 0.2366], ["H", 0.0, 0.8333, 0.2366], ["H", 1.0, 0.3333, 0.2366], ["O", 0.6416, 0.9233, 0.8995], ["O", 0.6652, 0.8387, 0.9648], ["O", 0.0528, 0.6505, 0.7252], ["O", 0.0881, 0.0518, 0.7447], ["Hf", 0.1854, 0.5611, 0.8346], ["O", 0.195, 0.2716, 0.8702], ["Ca", 0.494, 0.4365, 0.6648], ["Ca", 0.2148, 0.1575, 0.7074], ["O", 0.2251, 0.4263, 0.8151], ["O", 0.5712, 0.703, 0.8646], ["O", 0.0882, 0.1018, 0.7998], ["O", 0.3464, 0.0895, 0.6318], ["O", 0.1047, 0.6955, 0.8448], ["O", 0.8214, 0.6223, 0.8609], ["Ca", 0.8287, 0.5292, 0.6148], ["O", 0.9837, 0.4302, 0.9122], ["Ca", 0.1894, 0.5024, 0.6127], ["Ca", 0.0704, 0.6817, 0.7695], ["O", 0.9093, 0.8105, 0.6929], ["O", 0.7942, 0.6478, 0.5855], ["O", 0.8373, 0.1698, 0.9641], ["O", 0.6122, 0.5333, 0.7036], ["O", 0.8329, 0.7096, 0.6387], ["Ca", 0.0612, 0.2048, 0.8347], ["Hf", 0.2491, 0.1433, 0.8877], ["O", 0.2819, 0.3138, 0.9191], ["O", 0.1272, 0.0227, 0.9163], ["Ca", 0.5228, 0.2595, 0.9414], ["Ca", 0.617, 0.9427, 0.6107], ["Hf", 0.7579, 0.7902, 0.6652], ["Hf", 0.8528, 0.3291, 0.9435], ["O", 0.4515, 0.9407, 0.7593], ["O", 0.793, 0.0858, 0.5845], ["Ca", 0.8273, 0.6316, 0.7223], ["O", 0.1464, 0.3253, 0.5877], ["O", 0.824, 0.6673, 0.9648], ["Ca", 0.2146, 0.1917, 0.6107], ["O", 0.7115, 0.3585, 0.9645], ["O", 0.6433, 0.7849, 0.5874], ["Ca", 0.8989, 0.9818, 0.7167], ["Hf", 0.4427, 0.4767, 0.7273], ["O", 0.3327, 0.6395, 0.9624], ["O", 0.3165, 0.6762, 0.8623], ["O", 0.3311, 0.8236, 0.6517], ["O", 0.0011, 0.492, 0.9647], ["O", 0.0436, 0.4044, 0.8593], ["O", 0.1787, 0.9065, 0.7808], ["O", 0.3855, 0.8682, 0.9024], ["Ca", 0.367, 0.5827, 0.7845], ["O", 0.43, 0.957, 0.8477], ["O", 0.1064, 0.7451, 0.9016], ["O", 0.8522, 0.8262, 0.8064], ["O", 0.3959, 0.2335, 0.5853], ["Ca", 0.1172, 0.7874, 0.6886], ["O", 0.5132, 0.5008, 0.9631], ["Ca", 0.9956, 0.8045, 0.9356], ["Hf", 0.5298, 0.2092, 0.6115], ["Ca", 0.583, 0.5884, 0.6102], ["Ca", 0.3768, 0.8955, 0.8017], ["O", 0.9909, 0.9876, 0.9639], ["O", 0.703, 0.3213, 0.587], ["Hf", 0.3468, 0.49, 0.9424], ["Ca", 0.972, 0.8269, 0.844], ["O", 0.1819, 0.3391, 0.965], ["O", 0.6391, 0.1392, 0.6367], ["O", 0.5615, 0.6582, 0.6519], ["Ca", 0.188, 0.5484, 0.7224], ["Hf", 0.4673, 0.7343, 0.8922], ["Hf", 0.7074, 0.7349, 0.7776], ["O", 0.2569, 0.4409, 0.7497], ["O", 0.799, 0.9445, 0.6398], ["O", 0.1915, 0.9825, 0.8635], ["O", 0.0005, 0.1883, 0.9166], ["O", 0.5929, 0.3979, 0.6287], ["O", 0.7713, 0.889, 0.7529], ["O", 0.1626, 0.8125, 0.9622], ["O", 0.6999, 0.9155, 0.6916], ["O", 0.9936, 0.3132, 0.6428], ["O", 0.2859, 0.3866, 0.6393], ["Ca", 0.8685, 0.8646, 0.6052], ["O", 0.3807, 0.2723, 0.7389], ["Ca", 0.3112, 0.9678, 0.9351], ["Hf", 0.2544, 0.8365, 0.8698], ["O", 0.551, 0.561, 0.7618], ["Ca", 0.4339, 0.0369, 0.666], ["Ca", 0.8169, 0.1167, 0.6643], ["O", 0.0031, 0.5079, 0.591], ["Ca", 0.5676, 0.0807, 0.8841], ["O", 0.689, 0.2122, 0.9196], ["Ca", 0.954, 0.551, 0.8776], ["Ca", 0.2307, 0.2614, 0.7715], ["Ca", 0.4127, 0.7013, 0.6744], ["Ca", 0.1566, 0.6365, 0.9358], ["O", 0.2672, 0.5463, 0.9101], ["O", 0.3278, 0.6997, 0.5905], ["O", 0.4904, 0.0344, 0.9626], ["Ca", 0.6461, 0.0034, 0.9414], ["O", 0.1799, 0.5372, 0.679], ["O", 0.9005, 0.9951, 0.8546], ["Hf", 0.0183, 0.9377, 0.7776], ["O", 0.0692, 0.9973, 0.5856], ["Hf", 0.6792, 0.6911, 0.9471], ["Hf", 0.1133, 0.3631, 0.8948], ["Hf", 0.1506, 0.3544, 0.6684], ["Ca", 0.6521, 0.586, 0.8837], ["Ca", 0.2854, 0.8673, 0.6117], ["O", 0.5706, 0.7697, 0.7973], ["O", 0.223, 0.6624, 0.7987], ["Ca", 0.6954, 0.8577, 0.8348], ["O", 0.886, 0.7194, 0.7631], ["O", 0.0241, 0.174, 0.6886], ["Ca", 0.8771, 0.2765, 0.6056], ["O", 0.3026, 0.1557, 0.9615], ["O", 0.3167, 0.3787, 0.6934], ["O", 0.5202, 0.6193, 0.9185], ["O", 0.7964, 0.7557, 0.9152], ["O", 0.4288, 0.1699, 0.8999], ["Ca", 0.332, 0.0316, 0.7444], ["Hf", 0.125, 0.1577, 0.9447], ["Ca", 0.8643, 0.9711, 0.8964], ["O", 0.4804, 0.0177, 0.5888], ["O", 0.4237, 0.6597, 0.7179], ["O", 0.2863, 0.9985, 0.7], ["Ca", 0.5683, 0.8664, 0.7355]]}, "structure_after_r2scan": {"lattice_angstrom": [[9.567, 5.524, 0.0], [-9.567, 5.524, 0.0], [0.0, 0.0, 50.923]], "sites_fractional": [["Ga", 0.9957, 0.4984, 0.5544], ["Ga", 0.1647, 0.8329, 0.5436], ["Ga", 0.0108, 0.0037, 0.552], ["Ga", 0.1651, 0.3341, 0.5519], ["Ga", 0.3361, 0.6753, 0.5548], ["Ga", 0.337, 0.175, 0.5512], ["Ga", 0.5, 0.4994, 0.5429], ["Ga", 0.6626, 0.8278, 0.5536], ["Ga", 0.5015, 0.006, 0.5532], ["Ga", 0.6734, 0.3344, 0.5512], ["Ga", 0.8308, 0.6647, 0.5505], ["Ga", 0.8268, 0.1507, 0.552], ["N", 0.1654, 0.6639, 0.5393], ["N", 0.333, 0.0035, 0.5389], ["N", 0.1713, 0.1721, 0.5379], ["N", 0.3338, 0.5063, 0.5392], ["N", 0.5007, 0.8383, 0.54], ["N", 0.5069, 0.3352, 0.5371], ["N", 0.666, 0.6674, 0.5372], ["N", 0.8354, 0.9895, 0.539], ["N", 0.6664, 0.165, 0.5384], ["N", 0.836, 0.5012, 0.5384], ["N", 0.9982, 0.8322, 0.5374], ["N", 0.9941, 0.3297, 0.5401], ["Ga", 0.166, 0.6633, 0.5002], ["Ga", 0.3359, 0.0024, 0.4997], ["Ga", 0.1668, 0.1674, 0.5002], ["Ga", 0.3309, 0.5009, 0.5], ["Ga", 0.5006, 0.8343, 0.5014], ["Ga", 0.5016, 0.332, 0.499], ["Ga", 0.6686, 0.6695, 0.4992], ["Ga", 0.8335, 0.9984, 0.5008], ["Ga", 0.667, 0.1661, 0.5005], ["Ga", 0.8342, 0.4999, 0.5005], ["Ga", 0.9979, 0.8336, 0.4992], ["Ga", 0.998, 0.3324, 0.5013], ["N", 0.0, 0.5, 0.4874], ["N", 0.1667, 0.8333, 0.4874], ["N", 0.0, 0.0, 0.4874], ["N", 0.1667, 0.3333, 0.4874], ["N", 0.3333, 0.6667, 0.4874], ["N", 0.3333, 0.1667, 0.4874], ["N", 0.5, 0.5, 0.4874], ["N", 0.6667, 0.8333, 0.4874], ["N", 0.5, 0.0, 0.4874], ["N", 0.6667, 0.3333, 0.4874], ["N", 0.8333, 0.6667, 0.4874], ["N", 0.8333, 0.1667, 0.4874], ["Ga", 0.0, 0.5, 0.449], ["Ga", 0.1667, 0.8333, 0.449], ["Ga", 0.0, 0.0, 0.449], ["Ga", 0.1667, 0.3333, 0.449], ["Ga", 0.3333, 0.6667, 0.449], ["Ga", 0.3333, 0.1667, 0.449], ["Ga", 0.5, 0.5, 0.449], ["Ga", 0.6667, 0.8333, 0.449], ["Ga", 0.5, 0.0, 0.449], ["Ga", 0.6667, 0.3333, 0.449], ["Ga", 0.8333, 0.6667, 0.449], ["Ga", 0.8333, 0.1667, 0.449], ["N", 0.1667, 0.6667, 0.4364], ["N", 0.3333, 1.0, 0.4364], ["N", 0.1667, 0.1667, 0.4364], ["N", 0.3333, 0.5, 0.4364], ["N", 0.5, 0.8333, 0.4364], ["N", 0.5, 0.3333, 0.4364], ["N", 0.6667, 0.6667, 0.4364], ["N", 0.8333, 1.0, 0.4364], ["N", 0.6667, 0.1667, 0.4364], ["N", 0.8333, 0.5, 0.4364], ["N", 0.0, 0.8333, 0.4364], ["N", 1.0, 0.3333, 0.4364], ["Ga", 0.1667, 0.6667, 0.398], ["Ga", 0.3333, 1.0, 0.398], ["Ga", 0.1667, 0.1667, 0.398], ["Ga", 0.3333, 0.5, 0.398], ["Ga", 0.5, 0.8333, 0.398], ["Ga", 0.5, 0.3333, 0.398], ["Ga", 0.6667, 0.6667, 0.398], ["Ga", 0.8333, 1.0, 0.398], ["Ga", 0.6667, 0.1667, 0.398], ["Ga", 0.8333, 0.5, 0.398], ["Ga", 0.0, 0.8333, 0.398], ["Ga", 1.0, 0.3333, 0.398], ["N", 0.0, 0.5, 0.3854], ["N", 0.1667, 0.8333, 0.3854], ["N", 0.0, 0.0, 0.3854], ["N", 0.1667, 0.3333, 0.3854], ["N", 0.3333, 0.6667, 0.3854], ["N", 0.3333, 0.1667, 0.3854], ["N", 0.5, 0.5, 0.3854], ["N", 0.6667, 0.8333, 0.3854], ["N", 0.5, 0.0, 0.3854], ["N", 0.6667, 0.3333, 0.3854], ["N", 0.8333, 0.6667, 0.3854], ["N", 0.8333, 0.1667, 0.3854], ["Ga", 0.0, 0.5, 0.347], ["Ga", 0.1667, 0.8333, 0.347], ["Ga", 0.0, 0.0, 0.347], ["Ga", 0.1667, 0.3333, 0.347], ["Ga", 0.3333, 0.6667, 0.347], ["Ga", 0.3333, 0.1667, 0.347], ["Ga", 0.5, 0.5, 0.347], ["Ga", 0.6667, 0.8333, 0.347], ["Ga", 0.5, 0.0, 0.347], ["Ga", 0.6667, 0.3333, 0.347], ["Ga", 0.8333, 0.6667, 0.347], ["Ga", 0.8333, 0.1667, 0.347], ["N", 0.1667, 0.6667, 0.3344], ["N", 0.3333, 1.0, 0.3344], ["N", 0.1667, 0.1667, 0.3344], ["N", 0.3333, 0.5, 0.3344], ["N", 0.5, 0.8333, 0.3344], ["N", 0.5, 0.3333, 0.3344], ["N", 0.6667, 0.6667, 0.3344], ["N", 0.8333, 1.0, 0.3344], ["N", 0.6667, 0.1667, 0.3344], ["N", 0.8333, 0.5, 0.3344], ["N", 0.0, 0.8333, 0.3344], ["N", 1.0, 0.3333, 0.3344], ["H", 0.3333, 1.0, 0.3144], ["H", 0.1667, 0.1667, 0.3144], ["H", 0.3333, 0.5, 0.3144], ["H", 0.5, 0.8333, 0.3144], ["H", 0.6667, 0.6667, 0.3144], ["H", 0.6667, 0.1667, 0.3144], ["H", 0.8333, 0.5, 0.3144], ["H", 0.0, 0.8333, 0.3144], ["H", 1.0, 0.3333, 0.3144], ["Ga", 0.0013, 0.5012, 0.0003], ["Ga", 0.1655, 0.8299, 0.9981], ["Ga", 0.9956, 0.9951, 0.0004], ["Ga", 0.1664, 0.3357, 0.0019], ["Ga", 0.3336, 0.6663, 0.9987], ["Ga", 0.3261, 0.1618, 0.9983], ["Ga", 0.5014, 0.4976, 0.0008], ["Ga", 0.6649, 0.8367, 0.0016], ["Ga", 0.4957, 0.0062, 0.9984], ["Ga", 0.6746, 0.3366, 1.0], ["Ga", 0.8347, 0.6658, 0.0007], ["Ga", 0.8339, 0.1666, 0.0005], ["N", 0.1692, 0.6667, 0.0123], ["N", 0.328, 0.999, 0.0121], ["N", 0.1637, 0.1656, 0.0125], ["N", 0.3367, 0.5014, 0.0128], ["N", 0.4968, 0.8369, 0.0116], ["N", 0.4996, 0.3289, 0.0111], ["N", 0.6657, 0.6673, 0.0126], ["N", 0.8328, 0.0002, 0.0131], ["N", 0.6666, 0.1666, 0.0126], ["N", 0.836, 0.5025, 0.0135], ["N", 0.0009, 0.8321, 0.0125], ["N", 0.9996, 0.3333, 0.0132], ["Ga", 0.1672, 0.6672, 0.0505], ["Ga", 0.3323, 0.9996, 0.0503], ["Ga", 0.1666, 0.1662, 0.0508], ["Ga", 0.334, 0.501, 0.051], ["Ga", 0.4987, 0.8341, 0.0503], ["Ga", 0.4997, 0.3318, 0.0503], ["Ga", 0.6668, 0.6668, 0.051], ["Ga", 0.8338, 0.0006, 0.0512], ["Ga", 0.6662, 0.1662, 0.0507], ["Ga", 0.8339, 0.5004, 0.0512], ["Ga", 0.0009, 0.8332, 0.0507], ["Ga", 0.9996, 0.3334, 0.0512], ["N", 0.0, 0.5, 0.0636], ["N", 0.1667, 0.8333, 0.0636], ["N", 0.0, 0.0, 0.0636], ["N", 0.1667, 0.3333, 0.0636], ["N", 0.3333, 0.6667, 0.0636], ["N", 0.3333, 0.1667, 0.0636], ["N", 0.5, 0.5, 0.0636], ["N", 0.6667, 0.8333, 0.0636], ["N", 0.5, 0.0, 0.0636], ["N", 0.6667, 0.3333, 0.0636], ["N", 0.8333, 0.6667, 0.0636], ["N", 0.8333, 0.1667, 0.0636], ["Ga", 0.0, 0.5, 0.102], ["Ga", 0.1667, 0.8333, 0.102], ["Ga", 0.0, 0.0, 0.102], ["Ga", 0.1667, 0.3333, 0.102], ["Ga", 0.3333, 0.6667, 0.102], ["Ga", 0.3333, 0.1667, 0.102], ["Ga", 0.5, 0.5, 0.102], ["Ga", 0.6667, 0.8333, 0.102], ["Ga", 0.5, 0.0, 0.102], ["Ga", 0.6667, 0.3333, 0.102], ["Ga", 0.8333, 0.6667, 0.102], ["Ga", 0.8333, 0.1667, 0.102], ["N", 0.1667, 0.6667, 0.1146], ["N", 0.3333, 1.0, 0.1146], ["N", 0.1667, 0.1667, 0.1146], ["N", 0.3333, 0.5, 0.1146], ["N", 0.5, 0.8333, 0.1146], ["N", 0.5, 0.3333, 0.1146], ["N", 0.6667, 0.6667, 0.1146], ["N", 0.8333, 1.0, 0.1146], ["N", 0.6667, 0.1667, 0.1146], ["N", 0.8333, 0.5, 0.1146], ["N", 0.0, 0.8333, 0.1146], ["N", 1.0, 0.3333, 0.1146], ["Ga", 0.1667, 0.6667, 0.153], ["Ga", 0.3333, 1.0, 0.153], ["Ga", 0.1667, 0.1667, 0.153], ["Ga", 0.3333, 0.5, 0.153], ["Ga", 0.5, 0.8333, 0.153], ["Ga", 0.5, 0.3333, 0.153], ["Ga", 0.6667, 0.6667, 0.153], ["Ga", 0.8333, 1.0, 0.153], ["Ga", 0.6667, 0.1667, 0.153], ["Ga", 0.8333, 0.5, 0.153], ["Ga", 0.0, 0.8333, 0.153], ["Ga", 1.0, 0.3333, 0.153], ["N", 0.0, 0.5, 0.1656], ["N", 0.1667, 0.8333, 0.1656], ["N", 0.0, 0.0, 0.1656], ["N", 0.1667, 0.3333, 0.1656], ["N", 0.3333, 0.6667, 0.1656], ["N", 0.3333, 0.1667, 0.1656], ["N", 0.5, 0.5, 0.1656], ["N", 0.6667, 0.8333, 0.1656], ["N", 0.5, 0.0, 0.1656], ["N", 0.6667, 0.3333, 0.1656], ["N", 0.8333, 0.6667, 0.1656], ["N", 0.8333, 0.1667, 0.1656], ["Ga", 0.0, 0.5, 0.204], ["Ga", 0.1667, 0.8333, 0.204], ["Ga", 0.0, 0.0, 0.204], ["Ga", 0.1667, 0.3333, 0.204], ["Ga", 0.3333, 0.6667, 0.204], ["Ga", 0.3333, 0.1667, 0.204], ["Ga", 0.5, 0.5, 0.204], ["Ga", 0.6667, 0.8333, 0.204], ["Ga", 0.5, 0.0, 0.204], ["Ga", 0.6667, 0.3333, 0.204], ["Ga", 0.8333, 0.6667, 0.204], ["Ga", 0.8333, 0.1667, 0.204], ["N", 0.1667, 0.6667, 0.2166], ["N", 0.3333, 1.0, 0.2166], ["N", 0.1667, 0.1667, 0.2166], ["N", 0.3333, 0.5, 0.2166], ["N", 0.5, 0.8333, 0.2166], ["N", 0.5, 0.3333, 0.2166], ["N", 0.6667, 0.6667, 0.2166], ["N", 0.8333, 1.0, 0.2166], ["N", 0.6667, 0.1667, 0.2166], ["N", 0.8333, 0.5, 0.2166], ["N", 0.0, 0.8333, 0.2166], ["N", 1.0, 0.3333, 0.2166], ["H", 0.3333, 1.0, 0.2366], ["H", 0.1667, 0.1667, 0.2366], ["H", 0.3333, 0.5, 0.2366], ["H", 0.5, 0.8333, 0.2366], ["H", 0.6667, 0.6667, 0.2366], ["H", 0.6667, 0.1667, 0.2366], ["H", 0.8333, 0.5, 0.2366], ["H", 0.0, 0.8333, 0.2366], ["H", 1.0, 0.3333, 0.2366], ["O", 0.6377, 0.9238, 0.8992], ["O", 0.665, 0.8401, 0.9649], ["O", 0.0352, 0.6587, 0.7272], ["O", 0.0734, 0.0623, 0.7447], ["Hf", 0.1754, 0.5656, 0.8345], ["O", 0.1906, 0.2759, 0.8705], ["Ca", 0.4945, 0.4417, 0.6666], ["Ca", 0.2054, 0.1663, 0.7078], ["O", 0.2106, 0.4289, 0.8141], ["O", 0.5631, 0.7041, 0.8642], ["O", 0.0684, 0.1085, 0.7999], ["O", 0.3391, 0.0901, 0.6324], ["O", 0.0976, 0.6998, 0.8448], ["O", 0.8175, 0.6273, 0.8607], ["Ca", 0.8121, 0.5403, 0.6152], ["O", 0.9791, 0.4351, 0.912], ["Ca", 0.168, 0.4982, 0.6117], ["Ca", 0.0565, 0.6906, 0.772], ["O", 0.8909, 0.8214, 0.6972], ["O", 0.8144, 0.6695, 0.5853], ["O", 0.8345, 0.1685, 0.9642], ["O", 0.5995, 0.527, 0.7057], ["O", 0.8586, 0.731, 0.6429], ["Ca", 0.0526, 0.2111, 0.8355], ["Hf", 0.247, 0.1482, 0.8878], ["O", 0.2851, 0.3145, 0.9194], ["O", 0.1221, 0.0259, 0.9159], ["Ca", 0.5216, 0.2648, 0.941], ["Ca", 0.6014, 0.9381, 0.6133], ["Hf", 0.7599, 0.8016, 0.6658], ["Hf", 0.8504, 0.3277, 0.9434], ["O", 0.4443, 0.9512, 0.7584], ["O", 0.7887, 0.0905, 0.586], ["Ca", 0.8057, 0.6362, 0.7262], ["O", 0.18, 0.3467, 0.5869], ["O", 0.8224, 0.6695, 0.9647], ["Ca", 0.2044, 0.1914, 0.6109], ["O", 0.7095, 0.3568, 0.9644], ["O", 0.6281, 0.7777, 0.5886], ["Ca", 0.8859, 0.0003, 0.7178], ["Hf", 0.4295, 0.4835, 0.7282], ["O", 0.3325, 0.641, 0.9625], ["O", 0.3065, 0.6739, 0.8625], ["O", 0.3953, 0.852, 0.6452], ["O", 0.9996, 0.4891, 0.9648], ["O", 0.0359, 0.4074, 0.8591], ["O", 0.1615, 0.9156, 0.7801], ["O", 0.3819, 0.8702, 0.9023], ["Ca", 0.3519, 0.5868, 0.7844], ["O", 0.4321, 0.9552, 0.8479], ["O", 0.1054, 0.7502, 0.9016], ["O", 0.8336, 0.8394, 0.808], ["O", 0.3831, 0.2293, 0.5852], ["Ca", 0.0823, 0.7984, 0.6919], ["O", 0.5127, 0.5022, 0.963], ["Ca", 0.9943, 0.809, 0.9356], ["Hf", 0.5189, 0.2169, 0.6115], ["Ca", 0.5044, 0.5676, 0.6117], ["Ca", 0.396, 0.8966, 0.8014], ["O", 0.9924, 0.9919, 0.9641], ["O", 0.6893, 0.3289, 0.5871], ["Hf", 0.346, 0.4915, 0.9421], ["Ca", 0.9633, 0.8335, 0.844], ["O", 0.1835, 0.3417, 0.9653], ["O", 0.6423, 0.1641, 0.6369], ["O", 0.568, 0.6625, 0.6529], ["Ca", 0.1815, 0.5679, 0.7222], ["Hf", 0.4609, 0.7353, 0.892], ["Hf", 0.6907, 0.7514, 0.7794], ["O", 0.2425, 0.451, 0.7492], ["O", 0.7948, 0.9524, 0.6405], ["O", 0.1895, 0.9872, 0.8635], ["O", 0.0005, 0.1971, 0.9172], ["O", 0.5733, 0.4075, 0.6274], ["O", 0.7604, 0.9042, 0.7543], ["O", 0.16, 0.8135, 0.9623], ["O", 0.6908, 0.9279, 0.6917], ["O", 0.994, 0.3202, 0.6417], ["O", 0.2926, 0.4142, 0.6392], ["Ca", 0.8565, 0.8646, 0.6058], ["O", 0.3643, 0.2802, 0.7403], ["Ca", 0.31, 0.9704, 0.9352], ["Hf", 0.25, 0.8402, 0.8696], ["O", 0.5407, 0.5767, 0.7622], ["Ca", 0.4326, 0.0405, 0.6658], ["Ca", 0.8151, 0.128, 0.6642], ["O", 0.9876, 0.5002, 0.5909], ["Ca", 0.5629, 0.0805, 0.8845], ["O", 0.6855, 0.2107, 0.9197], ["Ca", 0.9501, 0.558, 0.8779], ["Ca", 0.2077, 0.2681, 0.7717], ["Ca", 0.4173, 0.7101, 0.6738], ["Ca", 0.1535, 0.6376, 0.9362], ["O", 0.2637, 0.5473, 0.9104], ["O", 0.3214, 0.6942, 0.5902], ["O", 0.4875, 0.0333, 0.9629], ["Ca", 0.6412, 0.002, 0.9415], ["O", 0.1765, 0.5527, 0.6784], ["O", 0.8941, 0.0029, 0.8557], ["Hf", 0.0009, 0.9456, 0.7774], ["O", 0.058, 0.0037, 0.5865], ["Hf", 0.6774, 0.6928, 0.947], ["Hf", 0.1074, 0.3686, 0.8945], ["Hf", 0.1497, 0.3705, 0.6681], ["Ca", 0.6496, 0.593, 0.8836], ["Ca", 0.287, 0.8696, 0.6108], ["O", 0.5508, 0.7879, 0.7983], ["O", 0.2156, 0.6711, 0.7987], ["Ca", 0.6843, 0.8746, 0.8368], ["O", 0.8678, 0.7275, 0.7661], ["O", 0.0197, 0.19, 0.6888], ["Ca", 0.8451, 0.2754, 0.6079], ["O", 0.3021, 0.1565, 0.9617], ["O", 0.3105, 0.3874, 0.6933], ["O", 0.5183, 0.624, 0.9184], ["O", 0.795, 0.7598, 0.9152], ["O", 0.4239, 0.1682, 0.9], ["Ca", 0.3189, 0.0384, 0.7455], ["Hf", 0.1257, 0.1612, 0.9448], ["Ca", 0.8633, 0.978, 0.8975], ["O", 0.4785, 0.0232, 0.589], ["O", 0.4169, 0.6686, 0.7178], ["O", 0.2744, 0.0022, 0.6996], ["Ca", 0.5594, 0.878, 0.7343]]}, "definitions": "The barrier for holes is the channel's valence edge less the insulator's, and that for electrons is the insulator's conduction edge less the channel's. By our own rule, the glass's valence edge passes over one filled level for every 20 anions, which in oxides usually puts it 0.2 to 0.7 eV under the highest, and with nitrogen can put it further. Its conduction edge passes over up to as many empty levels that are spread over fewer than ten atoms.", "run_times": ["r²SCAN and HSE06 on the channel's crystal (4 atoms): 11 s on 16 vCPUs (Intel Xeon).", "melt, quench and vibrations of the glass with PET-MAD, 6 runs (108 atoms): 1,125 to 1,952 s each on 4 vCPUs (AMD EPYC, Intel Xeon).", "r²SCAN relaxation of the glass in the DFT code, 6 runs (108 atoms): 258 to 905 s each on 16 vCPUs (Intel Xeon).", "levels of the glass in the DFT code, once with HSE06 and twice with dielectric-dependent PBE0, 6 runs (108 atoms): 561 to 1,091 s each on 16 vCPUs (Intel Xeon).", "melt and quench of the insulator on the channel with PET-MAD, 10 runs (292 atoms): 621 to 1,936 s each on 16 vCPUs (AMD EPYC, Intel Xeon).", "r²SCAN relaxation of the stack in the DFT code, 10 runs (382 atoms): 521 to 1,952 s each on 16 vCPUs (Intel Xeon)."]}